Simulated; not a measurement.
{"formula": "CuC2NH2Br", "space_group": "P-1", "property": "Bader charges", "method": {"name": "r²SCAN+rVV10, with Bader's analysis of the density", "program": "our DFT code", "known_error": "In our tests on over 100 crystals, our DFT code's and VASP's mean charges of an element differed by 0.01 e in the median, and by about 0.3 e at most, in perchlorates, where our DFT code's match a calculation with all the electrons."}, "notes": ["A Bader charge is not an oxidation state: in a salt it's usually smaller, and in an alloy it also counts how the atoms share the space.", "Our own script averages the atoms' charges, and gives any maximum of the density on a bond between two like atoms of a non-metal or metalloid to those atoms.", "The remaining notes are on the crystal's structure and ground state.", "r²SCAN binds monovalent Cu in halides too weakly against divalent Cu and the metal, by 0.3 to 0.5 eV for each Cu atom in our tests against measurement. So it makes the real CuCl, CuBr and CuI unstable, and halides with less Cu too stable.", "r²SCAN+rVV10 puts Cu's and Ag's filled d levels too high, so such a compound's gap is typically 0.6 to 1.1 eV too narrow, and can close."], "structure": {"cell": {"a": 3.772, "b": 6.897, "c": 7.734, "alpha": 109.03, "beta": 99.26, "gamma": 95.76}, "sites": [["Cu", "2i", 0.1986, 0.443, 0.3728], ["C", "2i", 0.1148, 0.8262, 0.0098], ["C", "2i", 0.1887, 0.0068, 0.1643], ["N", "2i", 0.0746, 0.1826, 0.1561], ["H", "2i", 0.2102, 0.6857, 0.0181], ["H", "2i", 0.3403, 0.0117, 0.2976], ["Br", "2i", 0.2698, 0.3325, 0.6508]], "relaxed_in": "r²SCAN+rVV10", "starting_structure": "a measured one from the Crystallography Open Database"}, "values": {"mean_charges_e": {"Cu": 0.57, "C": 0.53, "N": -1.3, "H": 0.11, "Br": -0.56}, "mean_basin_volumes_Å3": {"Cu": 13.6, "C": 9.5, "N": 13.2, "H": 6.3, "Br": 34.1}}, "ground_state": {"method": "r²SCAN+rVV10", "program": "our DFT code", "energy_above_hull_meV_per_atom": 209, "magnetic_order": "none"}, "run_times": {"this_property": ["Our DFT code, r²SCAN+rVV10 single point with Bader charges (14 atoms, 240 k-points): 13 s on 16 vCPUs (AMD EPYC)."]}}